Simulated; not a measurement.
{"formula": "CaIrZnSn", "space_group": "C2/m", "property": "relaxed structure and formation energy", "method": {"name": "r²SCAN", "program": "dft", "known_error": "On alloys and other crystals with few anions or none in our tests, it missed measured formation enthalpies by 0.05 eV per atom and volumes by 1.5% on average. Its competing phases and elements may have used any of our builds. Put on one zero, their energies agreed within 0.13 meV per atom in nine of ten, but about one magnetic run in fifty ended in another state."}, "notes": ["A learned potential took the relaxation's first steps, and DFT finished it. No distortion of lower symmetry was looked for, except any that an order of spins or orbitals brings, so the crystal may be unstable against one.", "The values with spin–orbit coupling rest on a further run, with no atom moved. All the others leave it out.", "The hull is built from a list of measured and predicted phases of these elements, in the same method. Most of those were relaxed by a learned potential and then loosely by DFT, which in a few left the potential's cell as it was.", "In our tests the cohesive energies of 22 transition metals missed by 0.4 eV per atom on average, and a compound carries its elements' errors in proportion.", "The states at the Fermi level are averaged over about 0.1 eV.", "The formation energy is relative to fcc Ca, fcc Ir, hcp Zn and grey Sn.", "Our list of phases has no other structure of this formula, so none was compared.", "r²SCAN puts grey tin, the reference for Sn, about 0.1 eV per atom too far below white tin, the metal (against the real difference in Mehl et al., arXiv:2010.07168). So a metal's formation energy can be about 0.1 eV too high for each Sn atom, as our fit to measured intermetallics also finds, with a wide scatter. That changes its energy above the hull only where elemental Sn is a competing phase."], "structure": {"cell": {"a": 10.744, "b": 4.313, "c": 7.295, "beta": 90.58}, "sites": [["Ca", "4i", 0.0668, 0, 0.2646], ["Ir", "4i", 0.2129, 0, 0.751], ["Zn", "4i", 0.3216, 0, 0.446], ["Sn", "4i", 0.3578, 0, 0.0586]], "relaxed_in": "r²SCAN", "before_relaxation": {"source": "a calculated one from the Open Quantum Materials Database", "space_group": "C2/m", "cell": {"a": 10.692, "b": 4.33, "c": 7.377, "beta": 90.73}, "sites": [["Ca", "4i", 0.0689, 0, 0.2678], ["Ir", "4i", 0.2125, 0, 0.749], ["Zn", "4i", 0.3305, 0, 0.4486], ["Sn", "4i", 0.359, 0, 0.0569]]}}, "values": {"formation_energy_eV_per_atom": -0.505, "energy_above_hull_meV_per_atom": 46, "cohesive_energy_eV_per_atom": 3.99, "band_gap_eV": 0.0, "states_at_fermi_level_per_eV_per_atom": 0.48, "unenhanced_sommerfeld_coefficient_mJ_per_K2_per_mol_of_atoms": 1.13, "density_g_per_cm3": 8.18, "volume_Å3_per_atom": 21.13, "magnetic_order": "none", "formation_energy_with_spin_orbit_eV_per_atom": -0.495, "band_gap_with_spin_orbit_eV": 0.0, "states_at_fermi_level_with_spin_orbit_per_eV_per_atom": 0.47, "dimensions_of_bonding": 3, "is_polar": false, "nearest_neighbours_Å": {"Ir–Zn": 2.52, "Ir–Sn": 2.68, "Ca–Ir": 3.01}, "neighbours": {"Ca": "3 Ir (1 at 3.01 and 2 at 3.20 Å), 5 Zn (1 at 3.03, 2 at 3.24 and 2 at 3.66 Å), 5 Sn (2 at 3.30, 2 at 3.45 and 1 at 3.48 Å) and 1 Ca at 3.74 Å", "Ir": "3 Zn (1 at 2.52 and 2 at 2.62 Å), 3 Sn (2 at 2.68 and 1 at 2.72 Å) and 3 Ca (1 at 3.01 and 2 at 3.20 Å)", "Zn": "3 Ir (1 at 2.52 and 2 at 2.62 Å), 2 Zn at 2.77 Å, 1 Sn at 2.86 Å and 5 Ca (1 at 3.03, 2 at 3.24 and 2 at 3.66 Å)", "Sn": "3 Ir (2 at 2.68 and 1 at 2.72 Å), 1 Zn at 2.86 Å, 3 Sn (1 at 3.18 and 2 at 3.27 Å) and 5 Ca (2 at 3.30, 2 at 3.45 and 1 at 3.48 Å)"}, "lowest_mixture_of_other_formulas": [{"formula": "CaIr2Zn3", "space_group": "P6/mmm", "share_of_atoms": 0.45, "formation_energy_eV_per_atom": -0.429, "structure_is_by_analogy": true}, {"formula": "CaIrSn2", "space_group": "Cmcm", "share_of_atoms": 0.3, "formation_energy_eV_per_atom": -0.629, "structure_is_from": "the Materials Project"}, {"formula": "Ca3IrSn3", "space_group": "C2/m", "share_of_atoms": 0.175, "formation_energy_eV_per_atom": -0.712, "structure_is_from": "Alexandria"}, {"formula": "CaZnSn", "space_group": "P6_3mc", "share_of_atoms": 0.075, "formation_energy_eV_per_atom": -0.59, "structure_is_from": "the Materials Project"}], "energy_above_that_mixture_meV_per_atom": 46}, "notes_on_the_results": {"notes": ["No lower state came from starting with parallel or opposed spins."]}, "run_times": {"relaxation_and_ground_state": ["The learned potential PET-MAD, first guess at the structure, which DFT may not use (8 atoms): 12 s on 4 vCPUs (AMD EPYC).", "r²SCAN single point, 5 runs (8 atoms): from 9 s (72 k-points, spin-polarised) to 28 s (240 k-points, light settings) on 4 vCPUs, summing to 1.9 min.", "r²SCAN single point, 9 runs: from 7 s (8 atoms, 225 k-points, spin-polarised, light settings) to 18 s (16 atoms, 120 k-points, spin-polarised, light settings) on 16 vCPUs, summing to 1.9 min.", "r²SCAN relaxation (8 atoms, 240 k-points, 7 steps): 15 s on 16 vCPUs (AMD EPYC).", "r²SCAN single point with band energies (8 atoms, 288 k-points, bands at 353 k-points): 8 s on 16 vCPUs (AMD EPYC).", "r²SCAN single point with density of states (8 atoms, 108 k-points, 864-point k-mesh for the density of states): 6 s on 16 vCPUs (AMD EPYC).", "r²SCAN+SOC single point with density of states (8 atoms, 108 k-points, 864-point k-mesh for the density of states): 25 s on 16 vCPUs (AMD EPYC).", "Together these used 53 vCPU-minutes."]}}